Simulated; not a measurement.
{"formula": "MoCoPt6", "space_group": "C2/m", "property": "Bader charges", "method": {"name": "r²SCAN, with Bader's analysis of the density", "program": "our DFT code", "known_error": "In our tests on over 100 crystals, our DFT code's and VASP's mean charges of an element differed by 0.01 e in the median, and by about 0.3 e at most, in perchlorates, where our DFT code's match a calculation with all the electrons."}, "notes": ["Sites are numbered by element in the order of the structure's list, and are given only where an element's atoms differ by 0.05 e or more.", "A Bader charge is not an oxidation state: in a salt it's usually smaller, and in an alloy it also counts how the atoms share the space.", "Our own script averages the atoms' charges, and gives any maximum of the density on a bond between two like atoms of a non-metal or metalloid to those atoms.", "Electrons between the atoms, as in an electride, count as an atom's unless the density has a maximum there.", "The values leave out spin–orbit coupling.", "The remaining notes are on the crystal's structure and ground state.", "r²SCAN puts the magnetic metals Cr, Fe and Co too low in energy beside many of their compounds, so one that has been made can seem unstable, most of all where that element is among its competing phases.", "r²SCAN can give a metal moments that are too large, or that the real one lacks, and can choose the wrong order."], "structure": {"cell": {"a": 8.82, "b": 3.875, "c": 7.744, "beta": 116.08}, "sites": [["Mo", "2a", 0, 0, 0], ["Co", "2c", 0, 0, 0.5], ["Pt", "4i", 0.2499, 0, 0.3767], ["Pt", "4i", 0.2501, 0, 0.8744], ["Pt", "4i", 0.4989, 0, 0.7516]], "relaxed_in": "r²SCAN", "starting_structure": "a calculated one from the Alexandria database"}, "values": {"mean_charges_e": {"Mo": 1.31, "Co": 0.73, "Pt": -0.34}, "charges_of_unlike_sites_e": {"Pt1": -0.31, "Pt2": -0.37, "Pt3": -0.34}, "mean_basin_volumes_Å3": {"Mo": 12.0, "Co": 10.1, "Pt": 16.1}}, "ground_state": {"method": "r²SCAN", "program": "our DFT code", "energy_above_hull_meV_per_atom": 18, "magnetic_order": "ferromagnetic"}, "run_times": {"this_property": ["Our DFT code, r²SCAN single point with Bader charges (8 atoms, 960 k-points, spin-polarised): 76 s on 16 vCPUs (AMD EPYC)."]}}